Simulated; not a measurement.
{"formula": "Pd4Au4In", "space_group": "I4/mmm", "property": "orbital make-up of the electronic states", "method": {"name": "r²SCAN, with Löwdin's projections of the states", "program": "our DFT code", "known_error": "In our tests on 61 crystals, our DFT code and VASP agreed within 0.05 eV on a centre and 1 point on a share nine times in ten, but another choice of orbitals often changes a share by 10 to 60% of itself, and typically moves a centre by 0.1 eV, or by 0.3 for an early metal's d and 0.7 for a metal's p."}, "notes": ["Our DFT code projects the states on free atoms' orbitals, made orthogonal by Löwdin's method, and our own script averages over energy, so counts and shares are approximate.", "A shell's centre is the mean energy of the middle 80% of its filled states, over all its element's atoms, and its marks are the means around their 10% and 90% points. Its count includes its share of the bonds, so a formally empty shell has one too.", "Energies are from the Fermi level, and states are counted down to −12 eV, or −17 for In 5s and In 5p. A shell may have gaps between its marks, so its centre is a mean and needn't be a level. Weight in a distant band can pull a mark far out, and the centre too.", "Densities of states are of both spins, and are converged to about 5%, except beside narrow peaks and in dips. Those at the Fermi level are averaged over about 0.1 eV, so beside a steep edge they take in its tail.", "The rest of the states lies in shells that aren't named, such as most elements' outer s, or in no orbital, as between the atoms. Most metals' empty p shells aren't projected on, so their neighbours' counts and shares take in part of that weight.", "These states are calculated without spin–orbit coupling, which would split Au 5d and In 5p."], "values": {"filled_shells": {"Pd 4d": {"electrons_per_atom": 9.4, "centre_eV": -2.36, "lower_mark_eV": -4.7, "upper_mark_eV": -0.9}, "Au 5d": {"electrons_per_atom": 9.7, "centre_eV": -4.28, "lower_mark_eV": -6.0, "upper_mark_eV": -1.9}, "In 5s": {"electrons_per_atom": 1.1, "centre_eV": -6.54, "lower_mark_eV": -8.3, "upper_mark_eV": -1.6}, "In 5p": {"electrons_per_atom": 2.0, "centre_eV": -4.07, "lower_mark_eV": -6.5, "upper_mark_eV": -1.0}}, "states_at_the_fermi_level_per_eV_per_atom": 0.36, "mean_states_per_eV_per_atom_in_ranges_from_the_fermi_level": {"−1.5 to 0 eV": 1.15, "−0.3 to 0 eV": 0.37, "0 to 0.3 eV": 0.33, "0 to 1.5 eV": 0.29}, "shares_at_the_fermi_level_percent": {"Pd 4d": 41, "Au 5d": 13, "In 5p": 9, "In 5s": 5, "the rest": 32}, "states_at_the_fermi_level_per_eV_per_atom_of_its_element": {"Pd 4d": 0.33, "Au 5d": 0.11, "In 5s": 0.17, "In 5p": 0.29}}, "structure": {"cell": {"a": 8.713, "c": 3.917}, "sites": [["Pd", "8h", 0.3351, 0.3351, 0], ["Au", "8i", 0.3312, 0, 0], ["In", "2a", 0, 0, 0]], "relaxed_in": "r²SCAN", "starting_structure": "a calculated one from the Alexandria database"}, "ground_state": {"method": "r²SCAN", "program": "our DFT code", "energy_above_hull_meV_per_atom": 19, "magnetic_order": "none"}, "notes_on_the_results": {"notes": ["Within 1.5 eV of the Fermi level the density of states, per eV and atom and averaged over about 0.1 eV, is highest (2.11) at −1.15 eV. It stays above half of that from −1.63 to −0.63 eV, which reaches beyond those 1.5 eV. Within 1.5 eV of the Fermi level it is lowest (0.22) at +0.60 eV."]}, "run_times": {"this_property": ["Our DFT code, r²SCAN single point with density of states (9 atoms, 10×10×10 k-mesh, 18×18×18 k-mesh for the density of states): 35 s on 16 vCPUs (AMD EPYC)."]}}